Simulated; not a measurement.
{"formula": "NaZn2AlSe4", "space_group": "I-42m", "property": "effective masses", "method": {"name": "r²SCAN+rVV10 without spin–orbit coupling or phonons, as the bare bands' conductivity masses, averaged over each edge's carriers at 300 K", "program": "The DFT code and BoltzTraP2 26.3.1", "known_error": "In our tests against HSE06 with spin–orbit coupling, r²SCAN's mean masses were 8% off for the electrons of 12 semiconductors and 13% off for the holes of nine, which were mostly too light."}, "notes": ["A carrier's mass is the harmonic mean over directions.", "The distance to the next band is the least at one k-point, among the states within 0.1 eV of the edge.", "The remaining notes are on the crystal's structure and ground state.", "The gap in r²SCAN+rVV10 is typically 20 to 30% too narrow, by our tests."], "structure": {"cell": {"a": 5.963, "c": 10.886}, "sites": [["Na", "2a", 0, 0, 0], ["Zn", "4d", 0, 0.5, 0.25], ["Al", "2b", 0, 0, 0.5], ["Se", "8i", 0.2257, 0.2257, 0.3683]], "relaxed_in": "r²SCAN+rVV10", "starting_structure": "a calculated one from the Alexandria database"}, "values": {"electron_mass_mₑ": 0.18, "electron_masses_by_direction_mₑ": {"in the ab plane": 0.18, "along c": 0.19}, "electron_density_of_states_mass_mₑ": 0.18, "effective_density_of_conduction_states_at_300_K_per_cm3": 1.9e+18, "conduction_bottom_at": "Γ", "distance_to_the_next_conduction_band_eV": 1.14, "hole_mass_mₑ": 0.96, "hole_masses_by_direction_mₑ": {"in the ab plane": 1.1, "along c": 0.74}, "hole_density_of_states_mass_mₑ": 1.1, "effective_density_of_valence_states_at_300_K_per_cm3": 2.9e+19, "valence_top_at": "Γ", "distance_to_the_next_valence_band_eV": 0.08}, "ground_state": {"method": "r²SCAN+rVV10", "program": "dft", "energy_above_hull_meV_per_atom": 55, "magnetic_order": "none"}, "run_times": {"this_property": ["r²SCAN+rVV10 single point with band energies (8 atoms, 75 k-points, bands at 30 k-points): 13 s on 4 vCPUs (Intel Xeon).", "r²SCAN+rVV10 single point with band energies, 5 runs (8 atoms, 75 k-points): from 13 s (bands at 320 k-points) to 25 s (bands at 178 k-points) on 16 vCPUs (Intel Xeon), summing to 97 s.", "BoltzTraP2, band interpolation and Boltzmann transport (8 atoms, 4 bands, 557 irreducible k-points): 12 s on 4 vCPUs (Intel Xeon).", "Together these used 28 vCPU-minutes."]}}